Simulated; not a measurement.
{"formula": "WB2", "space_group": "P6_3/mmc", "property": "dilute substitutional solute", "of": {"solute": "O", "on_the_site_of": "B"}, "method": {"name": "r²SCAN supercell, relaxed in a fixed cell and corrected for its strain", "program": "dft", "known_error": "In pure non-magnetic metals, plain r²SCAN missed 22 measured heats of solution by 0.13 eV on average and up to 0.5, 32 changes of volume by 0.6 Å³ and up to 3.8, with transition metals' the worst, and 18 bindings with a vacancy by 0.07 eV and up to 0.2, and all three heats at saturation were 0.3 to 0.7 eV too high; no compound was checked."}, "notes": ["One atom of O took the place of one of B in a supercell of 108 atoms that repeats every 9.0 Å, and the atoms were relaxed in the fixed cell. Each of three unlike sites was calculated.", "An element's sites are numbered in the order in which the structure lists them.", "The values leave out spin–orbit coupling.", "The remaining notes are on the crystal's structure and ground state.", "A real form can lie above another if it is made at high pressure or temperature. DFT can also misrank two forms, as r²SCAN puts rutile above anatase, and hcp Co above bcc."], "values": {"replaces": "B", "site": ["B", "2b", 0, 0, 0.25], "heat_of_solution_from_its_element_eV": 0.6, "chemical_potential_of_the_replaced_atom_for_that_heat_from_its_element_eV": -0.25, "heat_of_solution_at_saturation_eV": 4.67, "change_of_volume_Å3_per_solute_atom": 5.6}, "structure": {"cell": {"a": 3.01, "c": 13.971}, "sites": [["W", "4f", "1/3", "2/3", 0.6354], ["B", "2b", 0, 0, 0.25], ["B", "2c", "1/3", "2/3", 0.25], ["B", "4f", "1/3", "2/3", 0.0232]], "relaxed_in": "r²SCAN", "starting_structure": "a measured one from the Crystallography Open Database"}, "ground_state": {"method": "r²SCAN", "program": "dft", "energy_above_hull_meV_per_atom": 34, "magnetic_order": "none"}, "notes_on_the_results": {"notes": ["Its heat of solution on B1 is 0.60 eV, counted from O₂ molecules. That is for the growth of the host that favours the solute most, with a chemical potential, counted from the element at 0 K, of −0.25 eV for B, in equilibrium with solid WB₃ (structure by analogy) and solid WB from the Materials Project. The heat would be 1.31 eV on B3 and 2.68 eV on B2. At saturation the heat on B1 is 4.67 eV, with chemical potentials, counted from the elements at 0 K, of −4.08 eV for O and −0.25 eV for B, in equilibrium with solid WB₃ (structure by analogy), solid WB from the Materials Project and solid B₂O₃ from the Materials Project. That heat depends on how stable solid WB₃ really is, for which only a predicted structure was used. The higher the heat at saturation, the less dissolves there. The other elements' sites weren't calculated, and may be cheaper.", "With the O on B1, relaxing moves the nearest atoms: 3 B by 0.04 Å outwards. The O ends 1.56 Å off the site, and as nearest neighbours has 3 W at 1.91 Å. By the cell's stress and the host's bulk modulus, each atom of O would swell the crystal by 5.6 Å³, or 62% of a mean atom's volume. For the fixed cell's strain, 0.02 eV has been taken off its energy there. For a large misfit, larger cells changed the heats by up to 0.2 eV in our three tests, and may change them by more. This state has no moments, and no run started with one on the solute.", "On B3 the O would change the volume by +4.7 Å³, ends 0.55 Å off the site, and has 2 B at 1.54 Å. On B2 it would change the volume by +6.5 Å³, ends 0.92 Å off the site, and has 1 B at 1.40 Å.", "No site between the atoms was calculated. Each cell was relaxed again after the O had been pushed 0.3 Å off its place, so that no symmetry could hold it. That lowered the cell's energy by 3.55 eV for the lone O on B1, 0.19 eV for the lone O on B3 and 1.68 eV for the lone O on B2, and the results above are for those forms. A lower form may still have been missed. Zero-point motion and the entropy of vibrations are left out.", "The remaining notes are on the crystal's structure and ground state.", "The crystal lies 34 meV per atom above another structure of this formula, one from our own calculations in space group P6_3/mmc too but with its atoms arranged differently."]}, "run_times": {"this_property": ["Choice of a supercell: 2 s on 16 vCPUs (AMD EPYC).", "r²SCAN single point (12 atoms, 2,205 k-points): 9 s on 16 vCPUs (AMD EPYC).", "r²SCAN single point, 14 runs: from 7 s (12 atoms, 2,205 k-points) to 10 min (108 atoms, 245 k-points) on 16 vCPUs, summing to 37 min.", "r²SCAN relaxation in a fixed cell, 12 runs (108 atoms, 18 k-points): from 28 s (4 steps) to 2.4 min (13 steps) on 16 vCPUs (AMD EPYC), summing to 12 min.", "Together these used 13 vCPU-hours.", "Its runs, timed or not, include those on the perfect crystal, but not any shared ones behind its elements' energies and its competing phases."]}}